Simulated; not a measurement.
{"material": "amorphous SiO₂/largely crystalline HfO₂ with an oxide layer of 50% Nb and 50% Y", "family": "dipole layers between amorphous silica and largely crystalline hafnia", "design": {"dopant": "Nb", "codopant": "Y", "share": 50}, "added_cations_1e14_per_cm2": {"Nb": 3.63, "Y": 3.63}, "method": "Learned potentials made this structure. NEP89 quenched the two films, and PET-MAD relaxed them, and then, with every mass set to 25 u, melted the middle of the stack at 5000 K, held it at 3200 K for 4.5 ps, cooled it to 1400 K in 9 ps and then to 100 K, and relaxed it. r²SCAN at 500 eV (PAW, Γ point, dipole correction) then relaxed it for up to 12 steps, towards 0.12 eV/Å. Atoms tagged 0 stayed where the potentials put them, and those tagged 2 moved as one body. The undoped stacks' and crystalline oxides' values were calculated beforehand in the DFT code, with the same PAW files. A threshold shift is the vacuum step of a blank, which is the same stack with a layer of HfO₂, less this stack's.", "check_against_measurements": "This method missed its check: for six elements, differences between mean shifts were 0.32 V off, where 0.25 was allowed and predicting no change gives 0.44. That supports a large change's direction, and not its size. The other quantities are unchecked. No measured shift was compared for Nb. Measured with Y alone, in other stacks: −0.14 V for 0.1 nm of its oxide, and −0.22 V for 0.7 nm (Zheng et al., IEEE Transactions on Electron Devices, 2022).", "limits": "There is no silicon channel, gate metal or fixed charge, and the layer was put at the interface by hand. The potentials have no explicit long-range electrostatics. PET-MAD's energies favour large dipoles more than r²SCAN's do, so it probably exaggerates differences between layers. The slab's free faces can set its gap. The melt's height is fixed by an assumed volume for each oxide, which the added thickness mostly repeats.", "note": "This is one small glass. Its step scatters from glass to glass by 0.6 to 1.2 V, depending on the layer, so only the mean of many is a prediction. A state's shares are as the DFT code divides it among the atoms, and another division would give other shares.", "zero_of_the_shifts": "The blank only adds HfO₂ to HfO₂, which should shift nothing, yet its vacuum step lies 0.26 ± 0.05 V from that of the stack with no layer, for an unknown cause. So the zero of these shifts is unsure by about that much, and those from the blank were mostly more negative than the measured ones. This layer's mean shift is negative from the blank and positive from the stack with no layer, so the calculation doesn't show which way it moves a threshold.", "threshold_shift_of_all_cells_V": {"mean": -0.158, "standard_error": 0.061, "cells": 126, "mean_from_the_stack_with_no_layer": 0.104}, "r2SCAN": {"vacuum_step_hafnia_less_silica_eV": -2.108, "slab_gap_eV": 3.45, "highest_filled_state_shares": {"O": 0.96, "Si": 0.03, "Hf": 0.0, "Nb": 0.0, "Y": 0.01}, "lowest_empty_state_shares": {"O": 0.32, "Si": 0.0, "Hf": 0.05, "Nb": 0.62, "Y": 0.01}, "threshold_shift_V": 1.11, "largest_force_left_eV_per_angstrom": 0.165, "dopants": {"Nb": {"effective_coordination_number": 5.2, "oxygen_bond_angstrom": 1.96, "share_of_its_oxygens_on_Si": 0.11, "share_of_its_oxygens_on_Hf": 0.58}, "Y": {"effective_coordination_number": 5.1, "oxygen_bond_angstrom": 2.273, "share_of_its_oxygens_on_Si": 0.24, "share_of_its_oxygens_on_Hf": 0.53}}, "Si_O_Si_bridges": 44, "oxygens_on_one_Si": 8, "O_O_bonds": 0}, "structure_from_the_learned_potentials": {"cell_angstrom": [10.5, 10.5, 30.0], "elements": "O O Si Si Si Si O Si O O O Si O O O O O O O O Si Si Si Si O O O O O O O Si O O O O O O Si O Si O O O Si Si Si Si O O Si Si Si O O O Si O O O O O O Si Si Si O O O O O O Hf O O O Hf O Hf O O Hf Hf O Hf O O O O Hf O Hf Hf O O O O O O O O O O O O O O O O Hf O O Hf Hf O Hf O O O O Hf Hf Hf O Hf Hf Hf Hf O O O O O O Hf O O O O Hf Hf O O Hf O O O Nb Y O Nb Nb O O Y O Nb O O O O O Y O O O O Y", "tags": "010000111110011101010010010000100010011011011011111011111011000100110000112111222221222122211122112221212111111212222112121212211211222112112121111111111111111111111111", "positions_angstrom": [[1.488, 1.186, 7.212], [3.626, 1.488, 10.105], [5.208, 3.607, 6.556], [2.001, 6.512, 8.777], [0.108, 1.765, 7.906], [2.524, 10.424, 6.986], [0.272, 3.729, 11.321], [8.043, 0.996, 12.324], [7.034, 5.06, 15.146], [3.965, 0.607, 12.578], [7.023, 2.27, 12.354], [10.142, 4.735, 8.206], [2.964, 9.984, 8.505], [7.59, 0.091, 11.027], [4.775, 9.674, 10.527], [5.814, 5.184, 17.268], [0.076, 7.246, 5.412], [7.683, 7.886, 10.901], [6.92, 10.474, 6.424], [5.704, 4.568, 12.528], [5.449, 0.636, 6.758], [6.545, 5.991, 6.697], [4.24, 4.717, 11.818], [3.738, 6.014, 6.421], [5.057, 3.62, 8.172], [6.628, 3.808, 10.198], [7.717, 6.801, 5.942], [5.443, 2.107, 6.079], [2.614, 6.814, 5.588], [1.752, 9.341, 6.054], [2.233, 7.074, 10.271], [5.653, 4.68, 9.235], [9.348, 0.839, 7.397], [1.266, 7.563, 7.781], [9.746, 9.003, 10.715], [9.539, 5.99, 7.386], [3.376, 6.123, 8.006], [3.246, 8.552, 12.245], [9.558, 4.738, 10.969], [9.103, 8.836, 6.527], [4.494, 9.581, 12.157], [0.204, 1.725, 9.528], [10.342, 3.314, 7.426], [8.0, 0.23, 13.733], [6.922, 3.776, 11.795], [9.23, 7.217, 6.341], [3.211, 1.724, 11.658], [5.637, 4.493, 15.764], [4.493, 5.162, 10.261], [9.14, 4.419, 9.433], [0.273, 2.105, 11.121], [4.172, 0.146, 9.383], [2.488, 7.19, 11.886], [9.525, 1.532, 11.944], [9.949, 6.3, 11.006], [1.149, 7.226, 12.797], [9.225, 7.644, 11.514], [7.96, 9.428, 8.621], [1.615, 1.524, 11.784], [5.687, 9.078, 13.087], [6.523, 4.466, 6.13], [3.907, 4.44, 5.993], [3.986, 0.092, 6.238], [8.172, 9.324, 10.219], [1.427, 7.761, 6.164], [8.323, 10.082, 7.195], [8.336, 4.532, 12.006], [3.327, 5.891, 12.413], [5.176, 6.732, 6.23], [1.083, 5.178, 8.817], [6.45, 5.825, 8.348], [5.37, 0.556, 8.378], [7.389, 1.852, 20.477], [5.67, 3.033, 20.687], [7.469, 4.333, 22.765], [9.133, 4.684, 17.16], [7.42, 7.24, 20.407], [2.012, 9.938, 17.247], [7.47, 8.114, 24.144], [0.475, 6.867, 22.563], [3.97, 4.339, 22.775], [5.72, 5.449, 23.049], [3.968, 8.117, 24.15], [2.174, 5.77, 20.938], [5.72, 0.205, 23.057], [0.47, 4.338, 22.775], [9.219, 1.568, 24.537], [7.606, 5.969, 18.859], [2.219, 1.573, 24.544], [3.969, 2.869, 24.168], [5.72, 1.57, 24.535], [7.804, 6.153, 16.634], [5.652, 4.436, 19.188], [2.168, 0.447, 20.894], [2.22, 9.265, 24.581], [2.22, 4.017, 24.588], [0.489, 0.639, 18.956], [7.631, 8.662, 18.813], [9.216, 4.013, 24.586], [0.472, 9.592, 22.765], [3.962, 1.62, 22.582], [5.76, 5.739, 20.862], [2.218, 6.822, 24.528], [2.171, 4.756, 17.199], [7.468, 1.615, 22.579], [7.86, 0.777, 18.828], [2.257, 2.965, 20.582], [3.86, 5.668, 18.993], [0.38, 9.881, 14.86], [2.101, 4.497, 19.237], [7.357, 3.278, 18.772], [3.958, 6.868, 22.564], [0.417, 7.168, 20.48], [0.472, 8.115, 24.149], [5.722, 9.261, 24.576], [2.22, 0.211, 23.062], [7.47, 9.588, 22.758], [1.774, 7.156, 15.613], [5.534, 8.14, 19.893], [3.968, 9.592, 22.765], [3.99, 7.023, 20.473], [0.47, 2.868, 24.169], [4.051, 1.712, 20.444], [9.221, 6.818, 24.517], [0.437, 1.949, 20.48], [9.22, 5.449, 23.049], [2.219, 5.455, 23.053], [3.273, 6.316, 16.57], [0.433, 5.796, 19.066], [5.723, 4.015, 24.587], [0.224, 5.138, 14.583], [9.442, 9.907, 17.277], [5.718, 6.821, 24.515], [0.471, 1.62, 22.582], [7.47, 2.866, 24.165], [4.105, 3.022, 18.674], [4.09, 7.922, 17.468], [9.218, 9.258, 24.574], [9.146, 8.297, 20.697], [5.765, 8.917, 17.791], [9.221, 0.205, 23.058], [9.174, 7.218, 15.617], [7.468, 6.862, 22.561], [9.203, 4.511, 19.222], [9.162, 3.011, 20.66], [1.79, 1.854, 16.211], [5.758, 0.228, 16.932], [9.157, 9.766, 19.176], [7.503, 1.751, 16.889], [6.691, 7.941, 16.332], [0.402, 0.334, 16.303], [0.254, 6.929, 14.482], [9.181, 5.773, 20.912], [0.401, 3.302, 18.803], [0.413, 3.665, 16.273], [9.584, 1.864, 16.18], [2.018, 9.883, 19.114], [9.246, 0.441, 20.889], [2.443, 8.28, 20.216], [5.743, 0.547, 20.93], [5.596, 2.876, 16.008], [3.549, 3.264, 12.013], [3.877, 1.552, 16.923], [4.279, 5.216, 15.26], [9.128, 7.683, 13.132], [0.371, 8.68, 19.076], [3.757, 0.357, 18.893], [7.457, 8.738, 14.206]]}, "structure_after_r2SCAN": {"cell_angstrom": [10.5, 10.5, 30.0], "elements": "O O Si Si Si Si O Si O O O Si O O O O O O O O Si Si Si Si O O O O O O O Si O O O O O O Si O Si O O O Si Si Si Si O O Si Si Si O O O Si O O O O O O Si Si Si O O O O O O Hf O O O Hf O Hf O O Hf Hf O Hf O O O O Hf O Hf Hf O O O O O O O O O O O O O O O O Hf O O Hf Hf O Hf O O O O Hf Hf Hf O Hf Hf Hf Hf O O O O O O Hf O O O O Hf Hf O O Hf O O O Nb Y O Nb Nb O O Y O Nb O O O O O Y O O O O Y", "tags": "010000111110011101010010010000100010011011011011111011111011000100110000112111222221222122211122112221212111111212222112121212211211222112112121111111111111111111111111", "positions_angstrom": [[1.488, 1.186, 7.212], [3.619, 1.487, 10.107], [5.208, 3.607, 6.556], [2.001, 6.512, 8.777], [0.108, 1.765, 7.906], [2.524, 10.424, 6.986], [0.266, 3.715, 11.338], [8.026, 1.046, 12.318], [7.076, 5.094, 14.64], [3.955, 0.607, 12.572], [7.011, 2.312, 12.323], [10.142, 4.735, 8.206], [2.964, 9.984, 8.505], [7.61, 0.04, 11.103], [4.791, 9.682, 10.515], [5.751, 5.16, 16.708], [0.076, 7.246, 5.412], [7.74, 7.859, 10.825], [6.92, 10.474, 6.424], [5.67, 4.583, 12.478], [5.449, 0.636, 6.758], [6.545, 5.991, 6.697], [4.184, 4.719, 11.795], [3.738, 6.014, 6.421], [5.057, 3.62, 8.172], [6.646, 3.817, 10.178], [7.717, 6.801, 5.942], [5.443, 2.107, 6.079], [2.614, 6.814, 5.588], [1.752, 9.341, 6.054], [2.26, 7.148, 10.223], [5.653, 4.68, 9.235], [9.348, 0.839, 7.397], [1.266, 7.563, 7.781], [9.783, 9.03, 10.636], [9.539, 5.99, 7.386], [3.376, 6.123, 8.006], [3.34, 8.517, 12.265], [9.572, 4.744, 10.963], [9.103, 8.836, 6.527], [4.524, 9.6, 12.132], [0.183, 1.717, 9.535], [10.342, 3.314, 7.426], [7.916, 0.41, 13.818], [6.92, 3.824, 11.766], [9.23, 7.217, 6.341], [3.195, 1.722, 11.649], [5.676, 4.473, 15.18], [4.472, 5.139, 10.247], [9.146, 4.413, 9.437], [0.266, 2.096, 11.116], [4.172, 0.146, 9.383], [2.49, 7.239, 11.824], [9.525, 1.529, 11.972], [9.992, 6.293, 10.971], [1.105, 7.438, 12.617], [9.295, 7.663, 11.432], [7.96, 9.428, 8.621], [1.601, 1.511, 11.793], [5.75, 9.153, 13.027], [6.523, 4.466, 6.13], [3.907, 4.44, 5.993], [3.986, 0.092, 6.238], [8.193, 9.32, 10.202], [1.427, 7.761, 6.164], [8.323, 10.082, 7.195], [8.336, 4.56, 11.989], [3.212, 5.872, 12.338], [5.176, 6.732, 6.23], [1.083, 5.178, 8.817], [6.45, 5.825, 8.348], [5.37, 0.556, 8.378], [7.401, 1.944, 19.823], [5.631, 3.08, 20.15], [7.459, 4.433, 22.109], [9.128, 4.67, 16.611], [7.433, 7.339, 19.818], [2.035, 9.935, 16.608], [7.46, 8.214, 23.488], [0.464, 6.967, 21.907], [3.959, 4.439, 22.119], [5.71, 5.549, 22.392], [3.958, 8.217, 23.494], [2.169, 5.863, 20.3], [5.71, 0.305, 22.401], [0.46, 4.438, 22.118], [9.209, 1.668, 23.881], [7.601, 6.063, 18.277], [2.208, 1.673, 23.888], [3.959, 2.969, 23.512], [5.71, 1.67, 23.878], [7.795, 6.132, 16.182], [5.64, 4.435, 18.649], [2.151, 0.505, 20.211], [2.21, 9.365, 23.925], [2.209, 4.117, 23.931], [0.517, 0.688, 18.24], [7.599, 8.783, 18.219], [9.206, 4.113, 23.93], [0.462, 9.692, 22.108], [3.952, 1.72, 21.925], [5.723, 5.826, 20.223], [2.208, 6.922, 23.872], [2.242, 4.716, 16.64], [7.458, 1.715, 21.923], [7.87, 0.903, 18.144], [2.271, 3.008, 19.943], [3.836, 5.608, 18.398], [0.423, 9.751, 14.363], [2.038, 4.556, 18.668], [7.384, 3.441, 18.344], [3.947, 6.968, 21.908], [0.409, 7.26, 19.825], [0.461, 8.215, 23.493], [5.712, 9.361, 23.92], [2.21, 0.311, 22.406], [7.46, 9.688, 22.102], [1.914, 7.211, 15.385], [5.59, 8.294, 19.501], [3.958, 9.692, 22.108], [3.981, 7.128, 19.744], [0.459, 2.968, 23.513], [4.07, 1.727, 19.781], [9.211, 6.918, 23.86], [0.454, 1.986, 19.813], [9.209, 5.549, 22.392], [2.209, 5.555, 22.397], [3.44, 6.24, 16.216], [0.425, 5.863, 18.434], [5.712, 4.115, 23.931], [0.2, 5.39, 14.272], [9.32, 10.068, 16.567], [5.708, 6.921, 23.859], [0.461, 1.72, 21.926], [7.459, 2.966, 23.509], [4.215, 2.934, 18.044], [4.005, 7.898, 17.421], [9.208, 9.358, 23.918], [9.156, 8.401, 20.056], [5.68, 9.01, 17.39], [9.211, 0.305, 22.401], [9.17, 7.391, 15.468], [7.458, 6.962, 21.904], [9.184, 4.547, 18.655], [9.208, 3.057, 20.092], [1.861, 1.861, 15.6], [5.769, 0.152, 16.265], [9.141, 9.865, 18.521], [7.62, 1.483, 15.928], [6.491, 7.856, 15.974], [0.466, 0.376, 15.707], [0.306, 7.174, 14.351], [9.178, 5.868, 20.289], [0.386, 3.343, 18.192], [0.455, 3.716, 15.707], [9.726, 1.918, 15.474], [2.03, 9.895, 18.469], [9.262, 0.503, 20.208], [2.35, 8.349, 19.674], [5.763, 0.602, 20.258], [5.693, 2.85, 15.386], [3.523, 3.257, 12.031], [3.971, 1.574, 16.262], [4.283, 5.181, 14.742], [9.13, 7.781, 13.032], [0.333, 8.743, 18.369], [3.823, 0.275, 18.256], [7.479, 8.768, 14.137]]}, "run_times": ["melt and quench of 2 cells with the learned potential PET-MAD, 64 runs (168 atoms): 2,430 to 6,181 s each on 4 vCPUs (AMD EPYC, Intel Xeon).", "r²SCAN relaxation, 128 runs (168 atoms): 105 to 1,023 s each on 16 vCPUs (AMD EPYC, Intel Xeon).", "HSE06 single point, 4 runs (168 atoms): 433 to 1,474 s each on 16 vCPUs (AMD EPYC, Intel Xeon)."]}